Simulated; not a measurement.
{"formula": "ZrSe3", "space_group": "P2_1/m", "property": "point defect", "of": {"defect": "N on Se's site", "site": ["Se", "2e", 0.6141, 0.25, 0.8326]}, "method": {"name": "HSE06 supercell at one k-point, with the atoms held where r²SCAN+rVV10 left them after a search in PBEsol, and corrected for its size", "program": "VASP 6.6.1, with our DFT code for the band gap and the permittivities, and pydefect 0.10.1 for the correction", "known_error": "Only two deep acceptors' levels were checked, which were 0.06 and 0.13 eV deeper than measured."}, "notes": ["Only the nearest neighbours are listed, so longer bonds may be left out."], "caution": "Some of these results are doubtful; see the notes after them.", "values": {"host_band_gap_eV": 1.04, "stable_charges": [1, 0, -1], "transition_levels": [{"charges": "+1/0", "above_valence_band_eV": 0.04, "below_conduction_band_eV": 1.0}, {"charges": "0/-1", "above_valence_band_eV": 0.46, "below_conduction_band_eV": 0.58}]}, "structure": {"cell": {"a": 5.438, "b": 3.762, "c": 9.494, "beta": 97.56}, "sites": [["Zr", "2e", 0.2144, 0.25, 0.3435], ["Se", "2e", 0.0446, 0.25, 0.8267], ["Se", "2e", 0.6141, 0.25, 0.8326], ["Se", "2e", 0.737, 0.25, 0.4456]], "relaxed_in": "r²SCAN+rVV10", "starting_structure": "a measured one from the Crystallography Open Database"}, "ground_state": {"method": "r²SCAN+rVV10", "program": "our DFT code", "energy_above_hull_meV_per_atom": 0, "magnetic_order": "none"}, "notes_on_the_results": {"notes": ["Charges from +1 to −1 were calculated, in a supercell of 48 atoms whose images lie 10.3 Å apart. There, at one mean-value k-point, away from Γ, VASP relaxed ten defect structures with PBEsol, and then, with r²SCAN+rVV10, the best at each charge that the defect held. A relaxation stops, often at its first step in the second functional, once it is predicted to gain under 4 meV more in the first or 8 meV in the second, and that gain is counted. One that runs out of steps may have up to 50 meV left. The size correction (after Kumagai and Oba) uses a static permittivity of 6.9 to 17.4 by axis. Of three sites it is on the one that is lowest at a charge of −1, by 0.00 and 0.46 eV in PBEsol. Its other charges were started only there, and on another site its levels may differ.", "VASP then ran HSE06 on three of the defect's structures and on the perfect cell, with the atoms held. Those are the states that were stable in r²SCAN or might become so, and the hybrid hasn't tested any other charge. The valence-band top is the perfect cell's highest level, moved by r²SCAN's step from its k-point to the true top, and the gap of 1.0 eV is HSE06's by our DFT code.", "As the Fermi level rises through the gap, the defect's charge goes from +1 to 0, then −1. (+1/0) lies 0.04 eV above the valence-band top and 1.00 eV below the conduction-band bottom. (0/−1) lies 0.46 eV above the valence-band top and 0.58 eV below the conduction-band bottom.", "Counting from the valence-band top, the study from r²SCAN+rVV10's energies, in the same gap, has (0/−1) at 0.40 eV.", "At a charge of −1, it has 1 Se at 1.93 Å and 2 Zr at 2.10 Å, where Se had 1 Se at 2.35 Å and 2 Zr at 2.76 Å, and lies 0.8 Å off the site. At a charge of 0, with one unpaired electron and 79% of the atoms' spin on one N and one Se, it has 1 Se at 1.84 Å and 2 Zr at 2.13 Å, where Se had 1 Se at 2.35 Å and 2 Zr at 2.76 Å, and lies 1.0 Å off the site. At a charge of +1, it has 2 Se at 1.89 to 2.18 Å and 2 Zr at 2.11 Å, where Se had 1 Se at 2.35 Å and 2 Zr at 2.76 Å, and lies 1.8 Å off the site.", "The level (+1/0) lies so near the valence-band top that the charge +1 may not be stable.", "The remaining notes are on the crystal's structure and ground state.", "At its size, the gap in r²SCAN+rVV10 is typically 20 to 40% too narrow, by our tests, and can be under half the real one."]}, "run_times": {"this_property": ["Our DFT code, r²SCAN single point, 2 runs (8 atoms): 15 s (48 k-points) and 20 s (210 k-points) on 4 vCPUs (Intel Xeon).", "Our DFT code, r²SCAN single point with band energies (8 atoms, 120 k-points, bands at 191 k-points): 21 s on 16 vCPUs (Intel Xeon).", "Our DFT code, r²SCAN single point with band energies, 4 runs (8 atoms, 120 k-points): from 7 s (bands at 4 k-points) to 17 s (bands at 29 k-points) on 4 vCPUs, summing to 49 s.", "Our DFT code, HSE06 single point with band energies (8 atoms, 80 k-points, bands at 4 k-points): 56 s on 16 vCPUs (AMD EPYC).", "Our DFT code, r²SCAN DFPT Γ-point phonons, permittivity and Born charges with their ground state (8 atoms, 120 k-points, 480-point k-mesh for the density and further k-points of its own for the field's response): 7.6 min on 16 vCPUs (Intel Xeon).", "pydefect, finite-size charge corrections, 11 runs: 2 to 4 s each on 4 vCPUs, summing to 29 s.", "Its runs, timed or not, include those on the perfect crystal, and the semilocal search for the defect's structures."]}}